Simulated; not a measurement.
{"formula": "Ba2CmTaO6", "space_group": "R-3", "property": "relaxed structure and formation energy", "method": {"name": "r²SCAN", "program": "dft", "known_error": "On compounds of Pa to Cm in our tests, with or without rVV10, it missed over 50 measured formation enthalpies by 0.07 to 0.08 eV per atom and 147 volumes by 2.2% on average."}, "notes": ["DFT took every step of the relaxation. No distortion of lower symmetry was looked for, except any that an order of spins or orbitals brings, so the crystal may be unstable against one.", "The values with spin–orbit coupling rest on a further run, with no atom moved and the spins started along c. All the others leave it out. With Pa to Cm we haven't tested the coupling's effect on the formation energy against measurement, and it can differ much between functionals and between programs.", "The hull is built from a list of measured and predicted phases of these elements, in the same method. Most of those were relaxed by a learned potential and then loosely by DFT, which in a few left the potential's cell as it was.", "In our tests the cohesive energies of 22 transition metals missed by 0.4 eV per atom on average, and a compound carries its elements' errors in proportion.", "In our tests the cohesive energies of Th to Cm missed by up to 1 eV per atom.", "The density takes Cm's mass number as 247.", "The formation energy is relative to bcc Ba, antiferromagnetic distorted double hcp Cm, bcc Ta and O₂ molecules.", "Nearly all the compounds of Cm from which the hull is built are copies of like elements' compounds, so a missing competing phase is likelier than usual.", "Curium has no stable isotope, so this crystal is radioactive.", "Its gap is called direct or indirect in the zone of the magnetic cell, which is twice as large as the crystal's primitive cell and folds its bands.", "In a wide-gap oxide of Ti, V, Nb, Ta, Mo or W, the gap in r²SCAN is typically 0 to 15% below the measured edge of absorption, by our tests.", "With spin–orbit coupling a gap in r²SCAN is usually too narrow, so it needn't be nearer the real one than the gap without.", "r²SCAN can choose the wrong magnetic order, or give one to a crystal that really has none."], "caution": "Some of these results are doubtful; see the notes after them.", "structure": {"cell": {"a": 6.074, "c": 14.74}, "sites": [["Ba", "6c", 0, 0, 0.2509], ["Cm", "3a", 0, 0, 0], ["Ta", "3b", 0, 0, 0.5], ["O", "18f", 0.0272, 0.4655, 0.2446]], "relaxed_in": "r²SCAN", "before_relaxation": {"source": "a guess, made by putting other elements into another crystal's structure, with its cell estimated from like compounds, by learned potentials and a fit to DFT's volumes", "space_group": "R-3", "cell": {"a": 6.087, "c": 14.707}, "sites": [["Ba", "6c", 0, 0, 0.2512], ["Cm", "3a", 0, 0, 0], ["Ta", "3b", 0, 0, 0.5], ["O", "18f", 0.0257, 0.4697, 0.2451]]}}, "values": {"formation_energy_eV_per_atom": -3.352, "energy_above_hull_meV_per_atom": 0, "cohesive_energy_eV_per_atom": 6.64, "band_gap_eV": 3.12, "gap_is_direct": true, "least_direct_gap_eV": 3.12, "density_g_per_cm3": 8.45, "volume_Å3_per_atom": 15.7, "magnetic_order": "antiferromagnetic", "kind_of_order_is_decided_in_this_method": false, "net_moment_μB_per_formula_unit": 0.0, "formation_energy_with_spin_orbit_eV_per_atom": -3.345, "band_gap_with_spin_orbit_eV": 2.55, "dimensions_of_bonding": 3, "is_polar": false, "nearest_neighbours_Å": {"Ta–O": 2.0, "Cm–O": 2.32, "Ba–O": 2.75}, "neighbours": {"Ba": "12 O at 2.75 to 3.33 Å [distorted BaO₁₂ cuboctahedron]", "Cm": "6 O at 2.32 Å [CmO₆ octahedron]", "Ta": "6 O at 2.00 Å [TaO₆ octahedron]", "O": "1 Ta at 2.00 Å, 1 Cm at 2.32 Å and 4 Ba at 2.75 to 3.33 Å"}, "shortest_distances_of_other_pairs_Å": {"Ba–Ta": 3.67, "Ba–Cm": 3.7}, "lowest_mixture_of_other_formulas": [{"formula": "Ba4Ta2O9", "space_group": "P6_3/m", "share_of_atoms": 0.75, "formation_energy_eV_per_atom": -3.232, "structure_is_from": "the Materials Project"}, {"formula": "Cm2O3", "space_group": "Ia-3", "share_of_atoms": 0.25, "formation_energy_eV_per_atom": -3.499, "structure_is_by_analogy": true}], "energy_above_that_mixture_meV_per_atom": -52}, "notes_on_the_results": {"notes": ["The lowest orders that were compared lie within 1 meV per magnetic atom of each other, so in this method the crystal would order only below about 10 K, if at all, unless other pairs of spins couple more strongly.", "Through its 12 O, Ba shares faces with 6 Ba, 4 Cm and 4 Ta, and corners with 12 Ba. Through its 6 O, Cm shares faces with 8 Ba, and corners with 6 Ta. Through its 6 O, Ta shares faces with 8 Ba, and corners with 6 Cm.", "Another structure of this formula, one built by analogy with a form of Ba₂CeTaO₆, in space group C2/m, is level with the crystal, and has nearly the same volume.", "The relaxed crystal is itself among the listed phases, one built by analogy with a form of Ba₂LaTaO₆.", "The magnetic order is undecided, since the lowest states are too close to rank with confidence.", "The gap depends on the order: in r²SCAN and on the same k-points, another state, with a net moment of 7.0 μB per formula unit, has a gap that is 0.32 eV narrower."]}, "run_times": {"relaxation_and_ground_state": ["r²SCAN single point, 5 runs (spin-polarised): from 15 s (10 atoms, 50 k-points, light settings) to 53 s (10 atoms, 6×6×6 k-mesh) on 4 vCPUs (Intel Xeon), summing to 2.4 min.", "r²SCAN single point, 3 runs (20 atoms, spin-polarised): from 18 s (32 k-points, light settings) to 62 s (108 k-points) on 16 vCPUs (Intel Xeon), summing to 99 s.", "r²SCAN relaxation (10 atoms, 4×4×4 k-mesh, spin-polarised, 7 steps): 23 s on 16 vCPUs (Intel Xeon).", "r²SCAN single point with band energies, 3 runs (20 atoms, spin-polarised): from 35 s (24 k-points, bands at 12 k-points) to 93 s (108 k-points, bands at 144 k-points) on 16 vCPUs (Intel Xeon), summing to 3.1 min.", "r²SCAN+SOC single point with band energies, 2 runs (20 atoms, 24 k-points): 4.0 min (bands at 12 k-points) and 19 min (with a search for the band edges over many further k-points) on 16 vCPUs (Intel Xeon).", "Together these used 7.7 vCPU-hours."]}}